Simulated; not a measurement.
{"formula": "UICl2", "space_group": "Cmcm", "property": "magnetic ground state among collinear orders", "method": {"name": "r²SCAN+rVV10", "program": "dft", "known_error": "On compounds of Ce, Yb and the actinides in our tests, it told rightly whether a magnet has a net moment or is an antiferromagnet in 29 of 41, and gave moments to 30 of 43 that have no magnetic order. Its competing phases and elements may have used any of our builds. Put on one zero, their energies agreed within 0.13 meV per atom in nine of ten, but about one magnetic run in fifty ended in another state."}, "notes": ["The moments are spins alone, and a site's is that within a sphere whose radius is about 0.4 of its atom's shortest bond.", "The values with spin–orbit coupling rest on a further run, with no atom moved and the spins started along c. All the others leave it out. A small change in an actinide's spin doesn't show that the coupling matters little.", "A partly filled 5f shell has several states in r²SCAN, and a calculation can end in one that is up to 0.1 eV per atom above the lowest, with another gap and another ranking of the magnetic orders.", "The moments on uranium are the spins alone, without the orbital moment, which opposes the spin and is usually as large or larger. The real moments on uranium, and their order, may be quite different, or they may vanish.", "r²SCAN puts the filled 5f levels of uranium too high and the empty ones too low, so the real gap may be much wider than r²SCAN's, as it was by 1.5 to 2 eV in our tests of three dioxides.", "With spin–orbit coupling a gap in r²SCAN+rVV10 is usually too narrow, so it needn't be nearer the real one than the gap without."], "caution": "Some of these results are doubtful; see the notes after them.", "structure": {"cell": {"a": 4.386, "b": 11.794, "c": 8.667}, "sites": [["U", "4c", 0, 0.258, 0.25], ["I", "4c", 0, 0.5523, 0.25], ["Cl", "8f", 0, 0.159, 0.5633]], "relaxed_in": "r²SCAN+rVV10", "starting_structure": "a calculated one from the Alexandria database"}, "values": {"magnetic_order": "ferromagnetic", "kind_of_order_is_decided_in_this_method": true, "net_moment_μB_per_formula_unit": 3.0, "magnetisation_T": 0.31, "site_moments_μB": {"U": 2.75}, "with_spin_orbit": {"sizes_of_spin_moments_μB": {"U": 2.64}, "net_spin_moment_μB_per_formula_unit": 2.9}, "without_it_on_the_same_k_points": {"sizes_of_spin_moments_μB": {"U": 2.75}, "net_spin_moment_μB_per_formula_unit": 3.0}, "list_of_orders": [{"order": "parallel spins", "energy_meV_per_magnetic_atom": 0}, {"order": "spins opposed in half of the U–U pairs at 4.39 Å, 1/4 at 4.86 Å, 1/4 at 6.29 Å and 1/4 at 7.17 Å", "energy_meV_per_magnetic_atom": 3.0}, {"order": "spins opposed in none of the U–U pairs at 4.39 Å, none at 4.86 Å, all at 6.29 Å and all at 7.17 Å", "energy_meV_per_magnetic_atom": 4.1}, {"order": "spins opposed in none of the U–U pairs at 4.39 Å, half at 4.86 Å, all at 6.29 Å and half at 7.17 Å", "energy_meV_per_magnetic_atom": 6.4}, {"order": "spins opposed in all of the U–U pairs at 4.39 Å, half at 4.86 Å, half at 6.29 Å and half at 7.17 Å", "energy_meV_per_magnetic_atom": 6.7}]}, "ground_state": {"method": "r²SCAN+rVV10", "program": "dft", "energy_above_hull_meV_per_atom": 14}, "notes_on_the_results": {"notes": ["By their coarse meshes of k-points, the list's energies can be several meV off.", "The crystal's relaxation moved far from the starting structure.", "The crystal's strongest bonds, judged by their lengths, formed layers before its relaxation, and now form a three-dimensional network.", "This is the lowest state found from 17 collinear starts. The list's distances and energies, per U, are from rougher runs with fewer k-points, on the structure relaxed from parallel spins. With the full k-points, and relaxed only where that promised a gain, the best other state of short period (spins opposed in none of the pairs at 4.39 Å, none at 4.86 Å, all at 6.29 Å and all at 7.17 Å) lies 4.1 meV per U higher. An order that turns over less often, as with two layers up and two down, or unevenly, as with one spin in four, lies closer to parallel spins, at +3.0 meV per U with the full k-points, but isn't counted as the best other state. The list leaves out further states, from +8.0 up."]}}